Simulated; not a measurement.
{"formula": "Ca2Ag2F7", "space_group": "C2/m", "property": "relaxed structure and formation energy", "method": {"name": "r²SCAN", "program": "dft", "known_error": "On oxides and halides in our tests, it missed measured formation enthalpies by 0.07 eV per atom and volumes by 1% on average. Its competing phases and elements may have used any of our builds. Put on one zero, their energies agreed within 0.13 meV per atom in nine of ten, but about one magnetic run in fifty ended in another state."}, "notes": ["A learned potential took the relaxation's first steps, and DFT finished it. No distortion of lower symmetry was looked for, except any that an order of spins or orbitals brings, so the crystal may be unstable against one.", "The hull is built from a list of measured and predicted phases of these elements, in the same method. Most of those were relaxed by a learned potential and then loosely by DFT, which in a few left the potential's cell as it was.", "In our tests the cohesive energies of 22 transition metals missed by 0.4 eV per atom on average, and a compound carries its elements' errors in proportion.", "A label such as F1 counts that element's sites, in the structure's order.", "The formation energy is relative to fcc Ag, fcc Ca and F₂ molecules.", "Our list of phases has no other structure of this formula, so none was compared.", "Without a U, r²SCAN can turn an insulating oxide or halide with moments into a metal.", "r²SCAN can give a metal moments that are too large, or that the real one lacks, and can choose the wrong order."], "caution": "Some of these results are doubtful; see the notes after them.", "structure": {"cell": {"a": 8.106, "b": 7.384, "c": 5.498, "beta": 96.14}, "sites": [["Ag", "4g", 0, 0.2412, 0], ["Ca", "4i", 0.274, 0, 0.5033], ["F", "2c", 0, 0, 0.5], ["F", "4i", 0.4788, 0, 0.254], ["F", "8j", 0.2221, 0.2449, 0.2431]], "relaxed_in": "r²SCAN", "before_relaxation": {"source": "a calculated one from the Alexandria database", "space_group": "C2/m", "cell": {"a": 8.192, "b": 7.623, "c": 5.648, "beta": 96.73}, "sites": [["Ag", "4g", 0, 0.2513, 0], ["Ca", "4i", 0.2718, 0, 0.5007], ["F", "2c", 0, 0, 0.5], ["F", "4i", 0.4777, 0, 0.2589], ["F", "8j", 0.2221, 0.2473, 0.2477]]}}, "values": {"formation_energy_eV_per_atom": -2.788, "energy_above_hull_meV_per_atom": 107, "cohesive_energy_eV_per_atom": 4.25, "band_gap_eV": 0.0, "states_at_fermi_level_per_eV_per_atom": 0.26, "unenhanced_sommerfeld_coefficient_mJ_per_K2_per_mol_of_atoms": 0.61, "density_g_per_cm3": 4.35, "volume_Å3_per_atom": 14.87, "magnetic_order": "ferromagnetic", "kind_of_order_is_decided_in_this_method": false, "net_moment_μB_per_formula_unit": 1.0, "dimensions_of_bonding": 3, "is_polar": false, "nearest_neighbours_Å": {"Ag–F": 2.12, "Ca–F": 2.22}, "neighbours": {"Ag": "6 F (2 at 2.12, 2 at 2.38 and 2 at 2.74 Å, the nearest two 179° apart) [2 more F at 3.28 Å]", "Ca": "7 F at 2.22 to 2.34 Å", "F1": "2 Ca at 2.22 Å (180° apart)", "F2": "2 Ca at 2.26 and 2.29 Å and 2 Ag at 2.38 Å", "F3": "2 Ag at 2.12 and 2.74 Å and 2 Ca at 2.32 and 2.34 Å"}, "shortest_distances_of_other_pairs_Å": {"Ag–Ag": 3.56, "Ag–Ca": 3.66, "Ca–Ca": 3.67}, "lowest_mixture_of_other_formulas": [{"formula": "CaAgF4", "space_group": "I4/mcm", "share_of_atoms": 0.545, "formation_energy_eV_per_atom": -2.798, "structure_is_by_analogy": true}, {"formula": "CaF2", "space_group": "Fm-3m", "share_of_atoms": 0.273, "formation_energy_eV_per_atom": -4.245, "structure_is_from": "the Materials Project"}, {"formula": "AgF", "space_group": "P6_3/mmc", "share_of_atoms": 0.182, "formation_energy_eV_per_atom": -1.159, "structure_is_from": "our own calculations"}], "energy_above_that_mixture_meV_per_atom": 107}, "notes_on_the_results": {"notes": ["The states at the Fermi level are averaged over about 0.1 eV. Its bands overlap so little that this average may be what gives it most of them, so they and the Sommerfeld coefficient are only rough.", "Through its 6 F, Ag shares edges with 3 Ag and 4 Ca, and corners with 4 Ca. Through its 7 F, Ca shares edges with 4 Ag and 3 Ca, and corners with 4 Ag and 1 Ca.", "The AgF in the mixture lies 20 meV per atom below a measured form, which is in space group Fm-3m (COD 9008598).", "The magnetic order is undecided, since the lowest states are too close to rank with confidence.", "Any gap is under 0.05 eV, as the valence and conduction bands touch or nearly do. They are at most 0.01 eV apart."]}, "run_times": {"relaxation_and_ground_state": ["The learned potential PET-MAD, first guess at the structure, which DFT may not use (11 atoms): 9 s on 4 vCPUs (AMD EPYC).", "r²SCAN single point, 2 runs (11 atoms): 9 s (180 k-points, light settings) and 12 s (54 k-points, spin-polarised) on 4 vCPUs (AMD EPYC).", "r²SCAN single point, 23 runs (spin-polarised): from 7 s (11 atoms, 196 k-points, light settings) to 61 s (44 atoms, 144 k-points) on 16 vCPUs (AMD EPYC), summing to 6.8 min.", "r²SCAN relaxation (11 atoms, 250 k-points, spin-polarised, 6 steps): 20 s on 16 vCPUs (AMD EPYC).", "r²SCAN single point with band energies, 3 runs (11 atoms, 576 k-points, spin-polarised): from 18 s (bands at 10 k-points) to 43 s (bands at 375 k-points) on 16 vCPUs (AMD EPYC), summing to 80 s.", "Together these used 2.3 vCPU-hours."]}}